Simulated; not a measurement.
{"molecule": "triazole", "what": "The cross section and rate for the ionisation of 1,2,4-triazole by electrons, with its polarisability, in the gas", "formula": "C2H3N3", "smiles": "c1nc[nH]n1", "about": "Each species is calculated as one molecule in vacuum, in its lowest form found. Molecules are chosen to fill series, and some have never been made.", "series": ["The ions of aromatic heterocycles, in the gas"], "method": {"structure": "The lowest form found of the neutral, a singlet, from starts that the learned potential OrbMol-v2 proposed. It was relaxed in ωB97X-D3(BJ), in PySCF.", "cross_section": "The binary-encounter-Bethe (BEB) model of Kim and Rudd (Phys. Rev. A 50, 3954), a formula with no fitted constant, on the binding and kinetic energies of Hartree–Fock orbitals from PySCF 2.15.1. Those are in def2-TZVP. The level with the largest share (100%) of the orbital that ωB97X-D3(BJ)'s ion lacks is moved to ωB97M-V's vertical ionisation energy, as is any that lies above that, and the others keep Hartree–Fock's energies, which are often too deep. The rates depend strongly on those levels, so they're rougher than the peak. It's the total over all the ions that a collision gives, but leaves out excitation followed by autoionisation. Orbitals of like energies are listed together.", "on_G₀W₀'s_levels": "The same sum, on ωB97X-D3(BJ)'s orbitals in that basis, with their binding energies from PySCF's G₀W₀ (density-fitted, by analytic continuation), and with no level moved. Each estimates a band of the photoelectron spectrum, without spin–orbit coupling, though beyond about 20 eV a real band often breaks up into satellites. Levels that DFT puts deeper than 40 eV only keep DFT's energies, and are marked so. A level's make-up is Löwdin's, in the free atoms' orbitals.", "dipole_and_polarisability": "ωB97M-V without its VV10 term, in PySCF, with all electrons in x2c-TZVPPall and diffuse functions. The polarisability is the electronic part alone, from the dipole in small static fields."}, "checks_against_measurements": ["On 13 measured peak cross sections of main-group molecules (etchants, CO2 and halides of Si, Ga, Ge and Sn), BEB on Hartree–Fock's levels is off by a mean of 1.54 Å² (20.6%), and it misses the limits that were set beforehand (20% in values, 50% in their differences, and 85% of those with the right sign). Its mean signed error is -9.8%, and its largest is 3.71 Å². Its differences between related molecules are 38% off, and 10 of the 11 that are clearly not zero have the right sign. On those 13, BEB on G₀W₀'s levels is off by 22.7%, and misses the limits too. On 7 more (alcohols, oxides of nitrogen and C2H2), which are too few to judge, the two are off by 12.5% and 20.6%, or 16.1% and 19.5% with a rough value for SiMe4.", "The rates, and the cross sections away from the peak, aren't checked.", "On 240 measured photoelectron bands up to 20 eV, of 50 small closed-shell molecules with no metal (matched in order), G₀W₀ is off by a mean of 0.24 eV (1.6%) and at most 1.0 eV, which passes the limit of 3% that was set beforehand. On 58 measured first bands of closed shells, many with heavy atoms, G₀W₀ is off by a mean of 0.15 eV (1.3%) and at most 0.5 eV, which passes the limit of 3% that was set beforehand. Radicals' aren't checked.", "On 16 measured polarisabilities (of hydrides, halides, three metallocenes and OsO4), ωB97M-V is off by a mean of 0.31 Å³ (3.6%), which passes the limit of 6% that was set beforehand, as do its trends. Its mean signed error is -2.2%, and its largest is 0.93 Å³. Its differences between related molecules are 11% off, and 23 of the 23 that are clearly not zero have the right sign."], "vertical_ionisation_energy_eV": {"ωB97M-V": 10.29, "PBE0-D3(BJ)": 10.29, "r²SCAN-D4": 10.26, "B2GP-PLYP-D3(BJ)": 10.41, "CCSD(T)": 10.42}, "Hartree–Fock_orbitals_[binding_eV,kinetic_eV,electrons]": [[10.3, 38.8, 2, "moved to the ionisation energy"], [11.5, 41.8, 2], [12.3, 52.5, 2], [13.8, 53.0, 2], [16.2, 39.6, 2], [17.5, 34.4, 2], [17.5, 44.0, 2], [21.0, 38.2, 2], [22.7, 45.3, 2], [23.6, 46.0, 2], [30.5, 54.4, 2], [32.7, 56.7, 2], [38.7, 50.3, 2], [307.6, 435.9, 4], [424.6, 601.9, 6]], "BEB_cross_section_Å²": {"12 eV": 0.234, "15 eV": 1.02, "20 eV": 2.57, "30 eV": 5.26, "50 eV": 7.89, "70 eV": 8.69, "100 eV": 8.73, "200 eV": 7.23, "500 eV": 4.38, "1000 eV": 2.69}, "its_peak": {"eV": 85, "Å²": 8.8}, "BEB_rate_coefficient_for_Maxwellian_electrons_m³_per_s": {"kT = 2 eV": {"value": 1.5e-16, "with_the_methods'_highest_and_lowest_ionisation_energies": [1.5e-16, 1.5e-16]}, "kT = 3 eV": {"value": 1.4e-15, "with_the_methods'_highest_and_lowest_ionisation_energies": [1.3e-15, 1.4e-15]}, "kT = 5 eV": {"value": 9.4e-15, "with_the_methods'_highest_and_lowest_ionisation_energies": [9.3e-15, 9.5e-15]}, "kT = 10 eV": {"value": 5.3e-14, "with_the_methods'_highest_and_lowest_ionisation_energies": [5.2e-14, 5.3e-14]}}, "on_G₀W₀'s_levels": {"G₀W₀_levels_[binding_eV,kinetic_eV,electrons,make-up]": [[10.3, 40.6, 2, "52% C 2p, 47% N 2p"], [10.9, 53.3, 2, "85% N 2p"], [11.1, 44.3, 2, "84% N 2p"], [12.3, 54.4, 2, "64% N 2p, 23% N 2s"], [15.1, 40.5, 2, "50% C 2p, 24% H 1s"], [15.8, 35.3, 2, "67% N 2p, 29% C 2p"], [16.3, 44.2, 2, "45% N 2p, 30% C 2p"], [19.1, 40.1, 2, "35% N 2p, 30% C 2p"], [20.6, 45.9, 2, "46% N 2p"], [21.3, 47.1, 2, "43% N 2p"], [26.4, 55.5, 2, "33% N 2s, 25% N 2p"], [28.0, 57.6, 2, "52% N 2s, 23% C 2p"], [33.1, 51.2, 2, "52% N 2s"], [281.2, 435.4, 4, "99% C 1s", "DFT's"], [393.3, 601.4, 6, "100% N 1s", "DFT's"]], "BEB_cross_section_Å²": {"12 eV": 0.339, "15 eV": 1.3, "20 eV": 3.17, "30 eV": 6.23, "50 eV": 9.07, "70 eV": 9.87, "100 eV": 9.82, "200 eV": 8.06, "500 eV": 4.85, "1000 eV": 2.97}, "its_peak": {"eV": 82, "Å²": 9.95}, "BEB_rate_coefficient_for_Maxwellian_electrons_m³_per_s": {"kT = 2 eV": 2e-16, "kT = 3 eV": 1.7e-15, "kT = 5 eV": 1.2e-14, "kT = 10 eV": 6.3e-14}, "agreement": "Its first level, at 10.34 eV, is within 1% of ωB97M-V's vertical ionisation energy. Its peak is 13% above that on Hartree–Fock's levels, and its rate at kT = 3 eV is 27% above theirs."}, "in_ωB97M-V": {"dipole_moment_D": 2.87, "mean_polarisability_Å³": 6.38}, "atoms_in_ωB97X-D3(BJ)_Å": "C 0.000 0.000 0.000; N -0.613 1.206 -0.161; C -1.883 0.911 0.009; N -2.017 -0.402 0.259; N -0.810 -1.005 0.256; H 1.069 -0.136 -0.076; H -2.716 1.597 -0.038; H -2.849 -0.938 0.433", "run_times": ["ωB97X-D3(BJ) relaxations of a neutral species, with its vibrations, and its single points in four functionals and with spin–orbit coupling, and its ions at that structure, its Hartree–Fock orbitals and its dipole in small fields, in PySCF (8 atoms): 372 s on 4 vCPUs (AMD EPYC).", "ωB97X-D3(BJ) single points of a neutral and its cation, with the neutral's Hartree–Fock orbitals and G0W0 levels, in PySCF (8 atoms): 30 s on 4 vCPUs (AMD EPYC)."]}